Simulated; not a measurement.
{"formula": "Ca(OH)Cl", "space_group": "P6_3mc", "property": "lattice thermal conductivity", "of": {"temperature_K": 600}, "method": {"name": "the phonons' Boltzmann equation with three-phonon, four-phonon and isotope scattering, and wave-like tunnelling between branches, on forces from r²SCAN", "program": "The DFT code, phono3py 4.13 and FourPhonon 1.3, with our own scripts for the force constants", "known_error": "In our tests near 300 K, some in PBEsol, crystals that were too anharmonic for this method or had imaginary modes came out at 0.3 to 4 times the measured value."}, "notes": ["The crystal is taken as perfectly ordered, and any mixing of its elements on one kind of site, as in a solid solution, would usually lower the conductivity, and greatly if their masses differ widely.", "Wavevectors q are in the reciprocal axes of the conventional cell.", "The remaining notes are on the crystal's structure and ground state.", "The gap in r²SCAN is typically 20 to 30% too narrow, by our tests."], "caution": "Some of these results are doubtful; see the notes after them.", "values": {"conductivity_W_per_m_K": null}, "structure": {"cell": {"a": 3.866, "c": 9.81}, "sites": [["Ca", "2b", "1/3", "2/3", 0], ["O", "2a", 0, 0, 0.0667], ["H", "2a", 0, 0, 0.1652], ["Cl", "2b", "1/3", "2/3", 0.3164]], "relaxed_in": "r²SCAN", "starting_structure": "a calculated one from the Materials Project"}, "ground_state": {"method": "r²SCAN", "program": "dft", "energy_above_hull_meV_per_atom": 0, "magnetic_order": "none"}, "notes_on_the_results": {"notes": ["The conductivity isn't settled, since in displacements as large as thermal motion's at 600 K the cubic forces are 33.6% of the harmonic ones, and we trust force constants of the lattice at rest only up to 30%. The fitted force constants give no imaginary phonon.", "The calculation gives its phonons a mean width of 25.2% of their frequencies, counting none as over 100%, which is too wide for the method, whose limit is 8%. That width may be the method's error, since the crystal has stiff bonds, with phonons up to 3750 cm⁻¹, and where such bonds swing, as in a molecular ion, this method can overstate four-phonon scattering. Without four-phonon scattering, whose calculated rates are unsure once they are so high, the mean width would be 3.5%. The solution itself came to 2.04 W/(m K), as a mean over directions. That and the figures below may be far off, and count as no values. In our tests, crystals that were too anharmonic mostly came out at 0.4 to 0.9 times their measured conductivities, but CuI at 4 times. The force constants were fitted to the forces in 108 randomly displaced supercells, with Born charges found by perturbation theory with r²SCAN.", "By direction, the solution came to 1.94 W/(m K) in the plane of a and b, and 2.23 along c.", "The heat capacity is 2.26 MJ/(m³ K). In displacements as large as classical thermal motion's, the cubic forces are 34% of the harmonic ones. The strongest bonds set that figure, which says little of a loosely held atom. Over all the modes, most of which carry little heat, the phonons' widths are on average 25.2% of their frequencies, and would be 3.5% without four-phonon scattering. Four-phonon collisions make 36% of the scattering of those that carry the heat.", "Half of the heat is carried by phonons below 90 cm⁻¹, and nine tenths below 201, in a spectrum that reaches 3750 and whose widest gap runs from 736 to 3739. Half is carried by free paths of over 4.1 nm, in modes that hold 2.4% of the heat capacity. Half is carried by phonons that are faster than 2.8 km/s, and half by those that live longer than 1.5 ps. These medians follow whichever modes still carry the heat, so more scattering can raise them.", "By frequency, in steps of 50 cm⁻¹ from zero, the shares of the heat are 25, 31, 27, 7, 5, 0 and 1%, with 4% above 350. By branch, counted from the lowest at each wavevector, the first 6 carry 11, 14, 31, 13, 10 and 4%, and the other 18 together 17%.", "These are the 8 modes with the largest shares of the heat on this mesh of 1,125 wavevectors, each with its number of equivalent wavevectors, its frequency, speed and lifetime, and their joint share: branch 3 at q = (1/15, 0, 0), ×6, 40 cm⁻¹, 5.9 km/s, 9.3 ps, 7.3%; branch 3 at q = (1/15, 0, 1/5), ×12, 51 cm⁻¹, 5.2 km/s, 3.9 ps, 4.4%; branch 1 at q = (1/15, 0, 1/5), ×12, 29 cm⁻¹, 3.0 km/s, 6.7 ps, 2.5%; branch 3 at q = (0, 0, 1/5), ×2, 36 cm⁻¹, 5.3 km/s, 10 ps, 2.5%; branch 2 at q = (1/15, 0, 0), ×6, 21 cm⁻¹, 3.2 km/s, 8.3 ps, 1.9%; branch 3 at q = (1/15, 1/15, 0), ×6, 67 cm⁻¹, 5.3 km/s, 3.8 ps, 1.9%; branch 2 at q = (2/15, 1/15, 1/5), ×24, 60 cm⁻¹, 3.2 km/s, 3.0 ps, 1.9%; branch 1 at q = (1/15, 0, 0), ×6, 19 cm⁻¹, 2.9 km/s, 8.9 ps, 1.7%. The modes nearest Γ also stand for the longer waves that the mesh misses, so their shares, and those of the lowest frequencies, depend on the mesh. The four-phonon rates are sampled at random, so the lifetime and share of a mode that is scattered mostly that way can be far off.", "It would be 60% higher without four-phonon scattering, the same with one isotope of each element, and the same by relaxation times, which treat every collision as resisting the flow. Tunnelling between modes gives 34% of it, or 0.69 W/(m K), which is left out of the shares of the heat above. Our own correction for the longest sound waves, which phono3py's mesh samples poorly, gives 6% of the conductivity. In grains of 100 nm, whose walls scatter every phonon, it is 1.90 W/(m K), or 93% as much. That includes 0.70 W/(m K) of tunnelling, which was calculated again with the walls' scattering added to the modes' widths. Of the heat in those grains, tunnelling aside, half is carried below 98 cm⁻¹ and nine tenths below 212, and the lowest three branches carry 52%. With tunnelling, the conductivity within such a grain is 1.78 W/(m K) along a, 1.78 along b and 2.13 along c. Tunnelling isn't calculated again for the mean values without four-phonon scattering and with one isotope of each element, but is held at 0.69 W/(m K).", "By the fitted force constants, the lowest optical mode at Γ is 69 cm⁻¹, moving the atoms mostly perpendicular to c, with 50% of its kinetic energy on Ca, 33% on Cl and 16% on O; and the lowest mode of the waves that double the cell, at A, is 46 cm⁻¹, moving the atoms mostly perpendicular to c, with 45% of its kinetic energy on Ca, 37% on Cl and 17% on O. A mode can be low because its atoms are heavy, so these shares needn't show which atom is held most loosely.", "At 600 K its phonons are strongly damped. Heat then also shifts their frequencies, which is left out, and can change the value by a third or more. The widths and the four-phonon share may be too high, and the conductivity too low, since the crystal has stiff bonds, with phonons up to 3750 cm⁻¹, and where such bonds swing, as in a molecular ion, this method can overstate four-phonon scattering. Hydrogen's zero-point motion is large, and its effect on the force constants is left out. In our test, r²SCAN gave LiH 1.5 times its measured conductivity, and NaH 3 times a pressed pellet's.", "A separate calculation of its harmonic spectrum, by frozen waves, found no imaginary mode at its own wavevectors."]}, "run_times": {"this_property": ["Drawing of randomly displaced supercells: 2 s on 4 vCPUs (AMD EPYC).", "r²SCAN single point, 112 runs: from 7 s (24 atoms, 2×2×2 k-mesh) to 20 s (40 atoms, 2×2×2 k-mesh) on 4 vCPUs (AMD EPYC), summing to 24 min.", "r²SCAN DFPT permittivity and Born charges with their ground state (8 atoms, 108 k-points, further k-points of its own for the field's response): 13 s on 4 vCPUs (AMD EPYC).", "phono3py and FourPhonon, phonon Boltzmann transport with three-phonon scattering and randomly sampled four-phonon processes, after a fit of force constants to given forces (8 atoms, 1,125 three-phonon q-points): 2.0 min on 16 vCPUs (Intel Xeon).", "Together these used 2.2 vCPU-hours."]}}